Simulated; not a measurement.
{"formula": "Ti2WGe6", "space_group": "C222", "property": "electric field gradients and quadrupole couplings", "method": {"name": "r²SCAN", "program": "dft", "known_error": "In our tests on 74 crystals, 83 quadrupole couplings of various elements lay typically 10% from the measured ones, and within 25% four times in five, though small ones can be far off."}, "notes": ["The gradients are for atoms at rest. Vzz is the tensor's principal value of largest size. A coupling is the size of eQVzz/h, for the isotope's tabulated quadrupole moment Q (Stone, IAEA, INDC(NDS)-0833, 2021). A site's number counts its element's sites in the structure's order.", "Spin–orbit coupling is left out, which can move the gradients at and beside W. In our tests it moved some heavy elements' by next to nothing, and Bi's in Bi₂Se₃ by over half.", "We haven't compared a gradient at W with measurement, so the known error doesn't cover it."], "caution": "Some of these results are doubtful; see the notes after them.", "structure": {"cell": {"a": 4.891, "b": 8.484, "c": 6.7}, "sites": [["Ti", "4k", 0.25, 0.25, 0.6671], ["W", "2a", 0, 0, 0], ["Ge", "4g", 0, 0.3314, 0], ["Ge", "8l", 0.242, 0.4179, 0.3324]], "relaxed_in": "r²SCAN", "starting_structure": "a calculated one, made by putting other elements into a structure from the Materials Project or the Crystallography Open Database and relaxing it with the learned potential PET-OMat"}, "values": {"sites": {"Ti": {"Vzz_1e21_V_per_m2": 1.48, "asymmetry": 0.38, "Vzz_axis": "at 86° to its shortest bond (to Ge)", "isotope": "49Ti", "quadrupole_coupling_size_MHz": 8.84, "highest_NQR_line_MHz": 1.87}, "W": {"Vzz_1e21_V_per_m2": -5.59, "asymmetry": 0.68}, "Ge1": {"Vzz_1e21_V_per_m2": -9.49, "asymmetry": 0.45, "isotope": "73Ge", "quadrupole_coupling_size_MHz": 45.0, "highest_NQR_line_MHz": 7.37}, "Ge2": {"Vzz_1e21_V_per_m2": -7.41, "asymmetry": 0.66, "isotope": "73Ge", "quadrupole_coupling_size_MHz": 35.1, "highest_NQR_line_MHz": 5.64}}}, "ground_state": {"method": "r²SCAN", "program": "dft", "energy_above_hull_meV_per_atom": 74, "magnetic_order": "none"}, "notes_on_the_results": {"notes": ["At W, Ge1 and Ge2, a coarser mesh of k-points may change the gradient by up to a quarter, or by 0.04 × 10²¹ V/m² where it is small."]}, "run_times": {"this_property": ["r²SCAN single point with electric field gradients, 2 runs (9 atoms): 20 s (1,350 k-points) and 39 s (2,880 k-points) on 16 vCPUs (AMD EPYC)."]}}